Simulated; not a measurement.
{"formula": "Ba3Mg2Zn3", "space_group": "Cmcm", "property": "orbital make-up of the electronic states", "method": {"name": "r²SCAN, with Löwdin's projections of the states", "program": "our DFT code", "known_error": "In our tests on 61 crystals, our DFT code and VASP agreed within 0.05 eV on a centre and 1 point on a share nine times in ten, but another choice of orbitals often changes a share by 10 to 60% of itself, and typically moves a centre by 0.1 eV, or by 0.3 for an early metal's d and 0.7 for a metal's p."}, "notes": ["Our DFT code projects the states on free atoms' orbitals, made orthogonal by Löwdin's method, and our own script averages over energy, so counts and shares are approximate.", "A shell's centre is the mean energy of the middle 80% of its filled states, over all its element's atoms, and its marks are the means around their 10% and 90% points. Its count includes its share of the bonds, so a formally empty shell has one too.", "In our tests against measurement (in arXiv:1505.05245 and arXiv:2007.11150), r²SCAN put the d states of Zn and Cd 1.6 to 3.2 eV too high.", "Energies are from the Fermi level, and states are counted down to −17 eV. A shell may have gaps between its marks, so its centre is a mean and needn't be a level. Weight in a distant band can pull a mark far out, and the centre too.", "Densities of states are of both spins, and are converged to about 5%, except beside narrow peaks and in dips. Those at the Fermi level are averaged over about 0.1 eV, so beside a steep edge they take in its tail.", "The empty d shell of Ba is projected on for the shares, and not for the counts.", "The d shell of Ba is wide enough to take in part of the neighbours' states, so its weight at the Fermi level can be too high.", "These states are calculated without spin–orbit coupling, which would split Ba 5p."], "caution": "Some of these results are doubtful; see the notes after them.", "structure": {"cell": {"a": 4.551, "b": 14.161, "c": 16.352}, "sites": [["Ba", "4c", 0, 0.1691, 0.25], ["Ba", "8f", 0, 0.4411, 0.1118], ["Mg", "8f", 0, 0.2717, 0.5699], ["Zn", "4c", 0, 0.8446, 0.25], ["Zn", "8f", 0, 0.1151, 0.0386]], "relaxed_in": "r²SCAN", "starting_structure": "a calculated one from the Alexandria database"}, "values": {"filled_shells": {"Ba 5p": {"electrons_per_atom": 6.0, "centre_eV": -14.22, "lower_mark_eV": -14.5, "upper_mark_eV": -14.0}, "Zn 3d": {"electrons_per_atom": 10.0, "centre_eV": -7.35, "lower_mark_eV": -7.4, "upper_mark_eV": -7.3}}, "states_at_the_fermi_level_per_eV_per_atom": 0.63, "mean_states_per_eV_per_atom_in_ranges_from_the_fermi_level": {"−1.5 to 0 eV": 0.57, "−0.3 to 0 eV": 0.62, "0 to 0.3 eV": 0.81, "0 to 1.5 eV": 0.83}, "shares_at_the_fermi_level_percent": {"Ba 5d": 53, "the rest": 47}, "states_at_the_fermi_level_per_eV_per_atom_of_its_element": {"Ba 5d": 0.89, "Zn 3d": 0.004}}, "ground_state": {"method": "r²SCAN", "program": "our DFT code", "energy_above_hull_meV_per_atom": 36, "magnetic_order": "ferromagnetic", "kind_of_order_is_decided_in_this_method": false}, "notes_on_the_results": {"notes": ["Within 1.5 eV of the Fermi level the density of states, per eV and atom and averaged over about 0.1 eV, is highest (1.07) at +0.55 eV. Within 1.5 eV of the Fermi level it is lowest (0.35) at −1.20 eV.", "The rest of the states lies in shells that aren't named, such as most elements' outer s, or in no orbital, as between the atoms. At the Fermi level it is so large that the named shells are a poor description. Most metals' empty p shells aren't projected on, so their neighbours' counts and shares take in part of that weight.", "The remaining notes are on the crystal's structure and ground state.", "The magnetic order is undecided, since a rougher run with opposed spins, which are slight within the atomic spheres, ended near or below parallel spins and wasn't followed up. DFT often gives a metal weak moments that the real one lacks, so this one's may not be real."]}, "run_times": {"this_property": ["Our DFT code, r²SCAN single point with density of states, 8 runs (16 atoms, 900-point k-mesh for the density of states, spin-polarised): from 3.4 min (192 k-points) to 7.8 min (676 k-points) on 16 vCPUs (AMD EPYC), summing to 43 min.", "Of these, the runs added for the analysis of the shells (methods run: r²SCAN) used 5.6 vCPU-hours.", "Of these, the runs added for the analysis of the Fermi level (methods run: r²SCAN) used 6.0 vCPU-hours.", "A calculation may also rest on runs that weren't added for it."]}}